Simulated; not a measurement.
{"what": "The passage of one V atom through monolayer 1H-TaS₂ with one S vacancy in the upper face.", "series": ["Metals through monolayer 1H-TaS₂ with one S vacancy in the upper face (the metal changes)", "V through openings in monolayer 1H-TaS₂ (the opening changes)", "V through sheets with one chalcogen vacancy in the upper face (the sheet changes)"], "method": "Plane-wave PAW DFT in our DFT code, with a smooth cutoff about 390 eV, Gaussian smearing of 0.1 eV, a dipole correction and a search for lower electronic states at each minimum and top. Structures, and every value that names no other method, are from rev-vdW-DF2 on a shifted 2×2 k-mesh, at its own lattice constant. The values of r²SCAN+rVV10, RPBE are single points at those structures, and not their own minima or saddles. RPBE has no dispersion. In our tests r²SCAN+rVV10 made cells of this sheet magnetic with no guest, which is probably false and makes that method's values noisy. Each value under energies includes the change that rev-vdW-DF2 gave on a shifted 4×4 k-mesh. The periodic cell is neutral, with one guest, and the sheet free-standing, with no substrate, metal film or field. Energies are static, with no zero-point or thermal terms, and with collinear spin and no spin–orbit coupling.", "search": "The learned potential PET-MAD-S 1.6 proposed the structures: it dropped the atom on up to ten spots of each face (or of one, where they're alike) and put it at 16 random places in the sheet, all within 2.5 Å of the defect's middle, and relaxed 15 ways through, of which 3 had their minima relaxed in DFT. The minima and tops given here were then relaxed in rev-vdW-DF2, with every atom free and the cell fixed, the tops by a climbing elastic band. The atom was also dropped into the widest channel in rev-vdW-DF2 itself. The path is the lowest over all those hops, which may be joined through copies by symmetry. Hops that looked far lower than the highest weren't climbed. No path was tried on which the atom stays behind in place of one of the sheet's, so a lower route may exist.", "lab_check": "The barriers are unchecked, as we found no measured one for a metal's passage through a known opening. Against related measurements, mostly on supported sheets or bulk crystals, r²SCAN+rVV10 missed two of our marks. Taking a top under the free atom's energy plus 0.3 eV as passable, it gave 4 of 5 reported outcomes (3 of them inferred with DFT's help), but not the only one that was blocked, Au at bilayer silica. For K on graphene it gave a binding 46% (0.46 eV) stronger, and a height just over 7% lower, than those on graphite, against marks of 25% and 7%. It met our marks on 6 bond lengths in graphene's holes (1.2% off on average; 4 are EXAFS fits of N-doped carbon powders) and on adatoms' sites and magnetism (5 of 6 right, but not Co's site).", "known_errors": "The search can miss a lower path or minimum. A second one, with other random starts and twice the effort, moved 5 of 58 random cases' barriers by over 0.1 eV: one down by 0.4 eV (53%), and four up by 8 to 14%. Another learned potential led DFT to a barrier over 0.1 eV lower in 2 of 27 (by 4 to 5%), and to such a deeper minimum in 1 of 28 (by 7% of its binding). Cells about twice as large moved 10 barriers by 0.05 eV on average (1.5% of their mean, but 45% of the smallest), and their binding energies by up to 7%, though the cases that depend most on the k-mesh weren't among them. In 4 cases VASP, on the same structures, differed by up to 0.02 eV in the barrier (at most 8%) and up to 0.13 eV in the binding energy (29% of that one).", "definitions": "A minimum counts if the guest has pulled none of the sheet's atoms from its place and lies within 3.3 Å of the defect's axis, or else only where no other was found. A landing is the lowest such one that an atom dropped from that side relaxed into, which can lie within the sheet, or at which the proposed paths stopped at over 2.1 Å from the middle on that side, if the way from there has the same top. A barrier is the path's top over that landing, so it leaves out the energy to get away again afterwards. The binding energy is the free atom's and the empty sheet's, less that of the deepest minimum that counts, which needn't lie on the path. A height is over the sheet's middle plane, as that lies about the atom. The solid metal is bcc V.", "empty_sheet": {"cell": "Ta16S31", "unstrained_lattice_constant_A": 3.325, "faces_are_alike": false, "widest_straight_channel_radius_to_the_nuclei_A": 1.9, "cell_moment_muB": {"rev-vdW-DF2": 0.0, "r²SCAN+rVV10": 0.07, "RPBE": 0.0}, "work_function_of_the_upper_face_eV": 5.92, "about": "This is the lowest form that was found from starts near the plain cut. One whose atoms have hopped to other sites could be lower.", "largest_move_as_the_opening_relaxed_A": 0.66}, "free_atom_moment_muB": {"rev-vdW-DF2": 5.0, "r²SCAN+rVV10": 5.0, "RPBE": 5.0}, "energies": {"barrier_from_above_eV": {"rev-vdW-DF2": 1.95, "r²SCAN+rVV10": 2.26, "RPBE": 1.96}, "barrier_from_below_eV": {"rev-vdW-DF2": 2.14, "r²SCAN+rVV10": 2.37, "RPBE": 2.03}, "binding_energy_eV": {"rev-vdW-DF2": 4.79, "r²SCAN+rVV10": 4.27, "RPBE": 4.03}, "top_over_the_free_atom_eV": {"rev-vdW-DF2": -2.64, "r²SCAN+rVV10": -1.9, "RPBE": -2.0}, "deepest_minimum_over_the_solid_metal_eV": {"rev-vdW-DF2": 0.78}, "top_over_the_solid_metal_eV": {"rev-vdW-DF2": 2.92}, "deepest_minimum_over_an_adatom_on_the_perfect_sheet_eV": {"rev-vdW-DF2": 0.68, "r²SCAN+rVV10": 0.26, "RPBE": 0.6}, "top_over_an_adatom_on_the_perfect_sheet_eV": {"rev-vdW-DF2": 2.83, "r²SCAN+rVV10": 2.63, "RPBE": 2.63}}, "agreement": {"barrier_from_above": "The 3 functionals span 0.31 eV (16% of rev-vdW-DF2's value), and agree on the sign.", "binding_energy": "The 3 functionals span 0.76 eV (16% of rev-vdW-DF2's value), and agree on the sign.", "top_over_the_free_atom": "The 3 functionals span 0.74 eV (28% of rev-vdW-DF2's value), and agree on the sign."}, "rates": {"about": "log₁₀ of the passages a second of an atom at the upper landing, by Arrhenius's law with an assumed, and not calculated, attempt frequency of 10¹³ per second. It leaves out getting away on the far side, and the atom's leaving by easier ways.", "at_100_C": {"rev-vdW-DF2": -13.3, "r²SCAN+rVV10": -17.5, "RPBE": -13.5, "spread_in_decades": 4.2}, "at_400_C": {"rev-vdW-DF2": -1.6, "r²SCAN+rVV10": -3.9, "RPBE": -1.7, "spread_in_decades": 2.3}}, "landing_from_above": {"height_A": 1.94, "nearest_neighbours_A": {"S": [2.29, 2.3], "Ta": [2.61, 2.62, 3.19]}, "guest_hirshfeld_moment_muB": 1.15, "guest_bader_charge_e": 0.68, "largest_move_of_a_sheet_atom_A": 0.85, "cell_moment_muB": {"rev-vdW-DF2": 1.05, "r²SCAN+rVV10": 2.42, "RPBE": 1.27}, "work_function_of_the_upper_face_eV": 5.57}, "landing_from_below": {"height_A": -2.05, "nearest_neighbours_A": {"S": [2.21, 2.21, 2.22], "Ta": [2.8, 2.81, 2.88]}, "guest_hirshfeld_moment_muB": 0.52, "guest_bader_charge_e": 1.01, "largest_move_of_a_sheet_atom_A": 0.19, "cell_moment_muB": {"rev-vdW-DF2": 0.82, "r²SCAN+rVV10": 3.6, "RPBE": 1.42}, "work_function_of_the_upper_face_eV": 5.86}, "top_of_the_path": {"height_A": -0.68, "nearest_neighbours_A": {"S": [2.22, 2.22, 2.27, 2.47], "Ta": [2.63, 2.82, 3.01, 3.09]}, "guest_hirshfeld_moment_muB": 0.0, "guest_bader_charge_e": 1.07, "sheet_bonds_opened": ["S–Ta from 2.38 to 3.43 Å", "S–Ta from 2.42 to 3.91 Å", "S–Ta from 2.49 to 4.40 Å", "S–Ta from 2.49 to 4.03 Å"], "sheet_bonds_made": ["S–Ta from 3.89 to 2.41 Å"], "largest_move_of_a_sheet_atom_A": 2.06, "cell_moment_muB": {"rev-vdW-DF2": 0.0, "r²SCAN+rVV10": 1.34, "RPBE": 0.71}, "work_function_of_the_upper_face_eV": 5.61, "energy_of_bending_the_sheet_alone_eV": 3.94}, "lower_minimum_with_an_atom_of_the_sheet_out_of_its_place": {"under_the_deepest_that_counts_eV": 0.05, "height_A": 1.74, "from_the_axis_A": 4.48, "nearest_neighbours_A": {"S": [2.17, 2.31, 2.33], "Ta": [2.66, 2.69, 2.98, 3.18]}, "sheet_bonds_opened": ["S–Ta from 2.51 to 3.90 Å", "S–Ta from 2.48 to 3.77 Å"]}, "lower_minimum_away_from_the_opening": {"under_the_deepest_that_counts_eV": 0.2, "height_A": 2.08, "from_the_axis_A": 5.17, "nearest_neighbours_A": {"S": [2.16, 2.17, 2.2], "Ta": [2.79, 2.88, 2.89]}}, "path": {"about": "From above to below, in rev-vdW-DF2, without the finer mesh. Energies count from the landing from above, and the images' include the smearing's entropy.", "steps": [{"minimum_eV": 0.0, "height_A": 1.94, "nearest_neighbours_A": {"S": [2.29, 2.3], "Ta": [2.61, 2.62, 3.19]}}, {"hop": "not climbed, as it looked far lower than the highest"}, {"minimum_eV": -0.01, "height_A": 1.44, "nearest_neighbours_A": {"S": [2.31, 2.31, 2.46], "Ta": [2.63, 2.63, 3.11]}}, {"hop": "climbed", "top_eV": 1.28, "images_height_A": [1.44, 1.39, 1.41, 1.4, 1.14, 0.72, 0.53], "images_eV": [-0.01, 0.12, 0.77, 1.25, 1.3, 0.77, 0.51], "images_cell_moment_muB": [0.4, 1.0, 2.1, 2.5, 1.6, 0.0, 0.0]}, {"minimum_eV": 0.48, "height_A": 0.53, "nearest_neighbours_A": {"S": [2.22, 2.27, 2.31, 2.35], "Ta": [2.56, 2.94, 3.12, 3.31]}}, {"hop": "climbed", "top_eV": 1.98, "images_height_A": [0.53, 0.1, -0.34, -0.68, -0.88, -1.13, -1.25], "images_eV": [0.51, 0.86, 1.67, 1.99, 1.78, 1.62, 1.58], "images_cell_moment_muB": [0.0, 0.0, 0.0, 0.0, 0.4, 1.0, 0.8]}, {"minimum_eV": 1.56, "height_A": -1.25, "nearest_neighbours_A": {"S": [2.23, 2.28, 2.32, 2.42], "Ta": [2.61, 2.77, 3.04]}}, {"hop": "climbed", "top_eV": 1.96, "images_height_A": [-1.25, -1.26, -1.38, -1.92, -2.02, -2.03, -1.67, -1.96, -2.05], "images_eV": [1.58, 1.68, 1.97, 1.27, 0.09, -0.14, 0.05, 0.04, -0.16], "images_cell_moment_muB": [0.8, 0.0, 0.0, 0.5, 1.1, 1.0, 0.8, 0.9, 0.8], "its_dips_relaxed": [{"minimum_eV": -0.16, "height_A": -2.05, "nearest_neighbours_A": {"S": [2.21, 2.21, 2.22], "Ta": [2.8, 2.81, 2.89]}}]}, {"minimum_eV": -0.16, "height_A": -2.05, "nearest_neighbours_A": {"S": [2.21, 2.21, 2.22], "Ta": [2.8, 2.81, 2.88]}}], "crosses_this_far_from_the_axis_A": 2.0, "higher_paths_tops_eV": [2.39, 2.39]}, "structures": {"about": "Cartesian positions in Å, from rev-vdW-DF2, of the guest and of 24 of the sheet's atoms about its way.", "cell": [[13.302, 0.0, 0.0], [-6.651, 11.52, 0.0], [0.0, 0.0, 17.0]], "empty": ["Ta -1.92 1.11 -0.05", "S 0.00 0.00 -0.91", "Ta -3.37 3.79 0.00", "S -1.64 2.89 1.57", "S -1.68 2.93 -1.62", "Ta 0.00 -2.22 -0.06", "S 1.67 -2.86 1.57", "S 1.70 -2.92 -1.63", "Ta 1.93 1.11 -0.06", "S 3.31 -0.02 1.57", "S 3.38 -0.01 -1.63", "Ta 0.00 3.83 -0.02", "S 1.64 2.88 1.57", "S 1.68 2.93 -1.63", "Ta 3.33 -1.92 -0.02", "S -4.97 -2.87 1.56", "S -4.98 -2.88 -1.57", "Ta -4.97 1.02 0.00", "S -3.32 -0.02 1.57", "S -3.37 -0.01 -1.62", "Ta -1.61 -4.81 0.00", "Ta -3.32 -1.92 -0.02", "S -1.67 -2.86 1.57", "S -1.70 -2.92 -1.63"], "landing_from_above": ["V -1.10 -0.62 1.86", "Ta -1.60 0.92 -0.18", "S 0.03 0.02 -1.76", "Ta -3.29 3.81 0.03", "S -1.58 2.75 1.53", "S -1.68 2.93 -1.62", "Ta 0.00 -1.83 -0.17", "S 1.59 -2.75 1.52", "S 1.70 -2.92 -1.61", "Ta 1.64 0.95 -0.08", "S 3.24 0.01 1.54", "S 3.34 0.02 -1.59", "Ta 0.02 3.80 -0.03", "S 1.63 2.80 1.54", "S 1.69 2.88 -1.59", "Ta 3.31 -1.89 -0.03", "S -4.97 -2.87 1.60", "S -4.99 -2.89 -1.54", "Ta -5.01 0.97 0.02", "S -3.28 0.02 1.60", "S -3.36 -0.01 -1.57", "Ta -1.68 -4.82 0.03", "Ta -3.34 -1.94 0.01", "S -1.61 -2.84 1.60", "S -1.68 -2.90 -1.57"], "landing_from_below": ["V -1.53 -0.87 -2.05", "Ta -1.92 1.05 -0.05", "S 0.12 0.07 -0.92", "Ta -3.30 3.81 0.00", "S -1.61 2.83 1.57", "S -1.67 2.90 -1.64", "Ta -0.04 -2.19 -0.06", "S 1.65 -2.81 1.57", "S 1.68 -2.89 -1.64", "Ta 1.95 1.12 0.06", "S 3.36 -0.05 1.63", "S 3.38 0.01 -1.57", "Ta -0.02 3.82 -0.01", "S 1.64 2.93 1.63", "S 1.70 2.92 -1.57", "Ta 3.31 -1.93 -0.01", "S -4.96 -2.86 1.53", "S -5.01 -2.89 -1.63", "Ta -5.03 1.00 0.00", "S -3.34 -0.03 1.53", "S -3.51 0.06 -1.73", "Ta -1.64 -4.84 -0.01", "Ta -3.36 -1.94 -0.10", "S -1.69 -2.87 1.53", "S -1.70 -3.06 -1.73"], "top_of_the_path": ["V -2.33 -0.34 -0.61", "Ta -2.59 2.28 -1.60", "S -0.19 0.18 -0.36", "Ta -3.66 3.98 0.51", "S -1.67 2.72 0.61", "S -0.92 3.18 -2.85", "Ta 0.04 -2.13 0.24", "S 1.72 -2.85 1.77", "S 1.60 -2.87 -1.43", "Ta 1.98 1.00 -0.16", "S 3.36 0.03 1.56", "S 3.47 -0.11 -1.64", "Ta 0.15 3.83 -0.57", "S 1.55 2.84 1.32", "S 1.95 2.81 -1.84", "Ta 3.35 -1.94 0.08", "S -5.24 -3.15 1.90", "S -4.88 -2.86 -1.23", "Ta -5.02 0.92 -0.10", "S -3.37 -0.10 1.40", "S -3.62 0.24 -2.32", "Ta -1.63 -4.84 0.14", "Ta -3.32 -2.37 0.73", "S -1.50 -3.12 2.01", "S -1.81 -2.67 -1.26"]}, "run_times": ["relaxation with rev-vdW-DF2 in our DFT code (3 atoms): 9 s on 8 vCPUs (AMD EPYC).", "starting structures, relaxed by the learned potential PET-MAD-S 1.6 (47 atoms): 53 s on 4 vCPUs (AMD EPYC).", "rev-vdW-DF2 relaxations in our DFT code, with searches for lower electronic states, 37 runs (47 to 48 atoms): 70 to 909 s each on 16 vCPUs (AMD EPYC, AMD EPYC 9755, Intel Xeon).", "a search for resting places and paths, by the learned potential PET-MAD-S 1.6 (48 atoms): 757 s on 8 vCPUs (AMD EPYC).", "rev-vdW-DF2 climbing elastic band in our DFT code, with a search for lower electronic states at its top, 11 runs (48 atoms): 422 to 2,879 s each on 16 vCPUs (AMD EPYC, Intel Xeon).", "single points in our DFT code, with searches for lower electronic states, by rev-vdW-DF2, r²SCAN+rVV10, RPBE, 5 runs (1 to 48 atoms): 94 to 1,767 s each on 16 vCPUs (AMD EPYC, Intel Xeon).", "single points in our DFT code, with searches for lower electronic states, by rev-vdW-DF2 (47 atoms): 211 s on 16 vCPUs (Intel Xeon).", "rev-vdW-DF2 relaxation of the solid metal in our DFT code (1 atoms): 18 s on 8 vCPUs (AMD EPYC)."]}